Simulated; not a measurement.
{"formula": "Co2FeSi", "space_group": "Fm-3m", "property": "an error bar on a formation energy", "method": {"name": "BEEF-vdW's ensemble, starting from the crystal as relaxed in r²SCAN", "program": "VASP 6.6.1", "settings": {"compare": "elements"}, "run_in": "BEEF-vdW", "as_run": ["Energies in BEEF-vdW, by VASP. Each spread is one standard deviation over its ensemble of functionals, with the structures and densities held.", "The crystal was relaxed again in BEEF-vdW, from its ground state's magnetic order, and its volume grew by 2.6%."], "by_quantity": ["formation energy: BEEF-vdW, with its ensemble's spread"], "in_general": "The crystal, its elements and competing phases are relaxed in BEEF-vdW, which has an ensemble of variants (Wellendorff et al., 2012). All variants are GGAs with the same dispersion, so their spread misses shared errors. Of our 124 nonmagnetic compounds, 65% had a measured enthalpy within one spread. BEEF-vdW's formation enthalpies averaged 0.18 eV per atom too shallow for insulators, 0.12 for carbides, nitrides and borides, and about right for intermetallics. VASP gives the energies, their parts, forces and stresses, and ASE makes the ensemble's members from the parts. Our own scripts step the structures to their minima, take differences between phases, and work out the members' spread and shares."}, "notes": ["Energies in BEEF-vdW, by VASP. Each spread is one standard deviation over its ensemble of functionals, with the structures and densities held.", "It wasn't set against any competing phase.", "All the ensemble's functionals are GGAs, so its spread leaves out what a U or exact exchange would do to d or f electrons with moments. Our 124 test compounds had no moments."], "values": {"formation_energy_in_BEEF-vdW_in_eV_per_atom": -0.348, "spread_of_the_formation_energy_over_BEEF-vdW's_ensemble_in_eV_per_atom": 0.117}, "structure": {"cell": {"a": 5.6}, "sites": [["Co", "8c", 0.25, 0.25, 0.25], ["Fe", "4a", 0, 0, 0], ["Si", "4b", 0.5, 0.5, 0.5]], "relaxed_in": "r²SCAN", "starting_structure": "a calculated one from the Materials Project"}, "notes_on_the_results": {"notes": ["The crystal was relaxed again in BEEF-vdW, from its ground state's magnetic order, and its volume grew by 2.6%.", "Formation energy: −0.348 eV per atom, with a spread of 0.117, from ferromagnetic hcp Co (space group P6_3/mmc), ferromagnetic bcc Fe (space group Im-3m) and Si (space group Fd-3m)."], "on_the_method": {"uncertainty_of_the_calculation": {"formation energy": "0.12 eV per atom"}}}, "run_times": {"this_calculation": ["VASP, BEEF-vdW single point (4 atoms, 5×5×5 k-mesh, spin-polarised, light settings): 23 s on 16 vCPUs (AMD EPYC).", "The learned potential PET-OMat, finite-difference Hessian to precondition DFT's relaxation, 2 runs (4 atoms): 7 to 8 s each on 4 vCPUs (AMD EPYC).", "VASP, BEEF-vdW relaxation, 2 runs (4 atoms, spin-polarised, 3 steps): 1.8 min (432 k-points) and 3.6 min (13×13×13 k-mesh) on 16 vCPUs (AMD EPYC).", "VASP, BEEF-vdW single point with its error ensemble, 4 runs: from 25 s (2 atoms, 8×8×8 k-mesh) to 63 s (2 atoms, 5,733 k-points, spin-polarised) on 16 vCPUs (AMD EPYC), summing to 3.0 min.", "Together these used 2.4 vCPU-hours."]}}